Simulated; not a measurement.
{"formula": "In3AlO6", "space_group": "R-3", "property": "point defect", "of": {"defect": "F on O's site", "site": ["O", "18f", 0.0246, 0.1979, 0.4031]}, "method": {"name": "r²SCAN supercell at one k-point, searched from several starting structures in PBEsol, corrected for its size, and set against HSE06's band edges", "program": "VASP 6.6.1, with our DFT code for the band edges and the permittivity, and pydefect 0.10.1 for the correction"}, "notes": ["Charges from +1 to −1 were calculated, in a supercell of 80 atoms whose images lie 10.5 Å apart. There, at one mean-value k-point, away from Γ, VASP relaxed twelve defect structures with PBEsol, and then, with r²SCAN, the best at each charge that the defect held. A relaxation stops, often at its first step in the second functional, once it is predicted to gain under 4 meV more in the first or 8 meV in the second, and that gain is counted. One that runs out of steps may have up to 50 meV left. The size correction (after Kumagai and Oba) uses a static permittivity of 10.0 to 11.1 by axis. Of two sites it is on the one that is lowest at a charge of +1, by 0.13 eV in PBEsol. Its other charges were started only there, and on another site its levels may differ.", "The remaining notes are on the crystal's structure and ground state.", "The gap of an oxide of Zn, Cd, In or tetravalent Sn in r²SCAN is often half the real one."], "caution": "Some of these results are doubtful; see the notes after them.", "values": {"host_band_gap_eV": 3.34, "stable_charges": [1, 0], "further_charges_may_be_stable": true, "transition_levels": [{"charges": "+1/0", "above_valence_band_eV": 3.31, "below_conduction_band_eV": 0.03, "kind": "shallow donor"}], "formation_energy_with_fermi_level_at_valence_band_top_eV": {"+1": -2.77, "0": 0.53}, "formation_energy_with_fermi_level_in_mid_gap_eV": -1.11, "growth_for_these_energies": {"favours_the_defect": "most", "chemical_potentials_from_elements_at_0_K_eV": {"F": -3.94, "O": -3.07}, "in_equilibrium_with": ["the phases into which the crystal would decompose, in its place", "solid Al₂O₃ from the Materials Project", "solid In₂O₃ from the Materials Project", "solid AlF₃ from the Materials Project", "solid InO from Alexandria"]}}, "structure": {"cell": {"a": 8.851, "c": 10.459}, "sites": [["In", "18f", 0.0422, 0.267, 0.2066], ["Al", "3a", 0, 0, 0], ["Al", "3b", 0, 0, 0.5], ["O", "18f", 0.0246, 0.1979, 0.4031], ["O", "18f", 0.0265, 0.1829, 0.8877]], "relaxed_in": "r²SCAN", "starting_structure": "a calculated one from the Alexandria database"}, "ground_state": {"method": "r²SCAN", "program": "our DFT code", "energy_above_hull_meV_per_atom": 25, "magnetic_order": "none"}, "notes_on_the_results": {"notes": ["Aligned by the mean electrostatic potential, HSE06's valence-band top lies 0.76 eV below r²SCAN's, and its conduction-band bottom 0.20 eV above r²SCAN's, whose gap is 2.38 eV with the supercell's settings. Unless it is said below, a deep level stays put while those edges move, so its depth changes by that edge's shift.", "The level (+1/0) is shallow: no deeper state of its electron was found by a search that began in PBEsol, and a hydrogen-like model with a calculated band mass of 0.25 free-electron masses binds it by roughly 0.03 eV.", "At a charge of +1, it has 1 Al at 2.03 Å and 3 In at 2.24 to 2.48 Å, where O had 1 Al at 1.94 Å and 3 In at 2.13 to 2.26 Å.", "These energies put the crystal 25 meV per atom above its competing phases of other formulas, which is within the functional's error, so it is taken as level with them, which narrows the chemical potentials' range or fixes them.", "At a charge of −1 the extra electrons spread widely from each of the search's usual starting structures that settled in PBEsol, whose conduction band lies too low. So four distorted starting structures were relaxed again at a k-point where that band lies 1.26 eV higher. The lowest structure that kept those electrons localised was relaxed in r²SCAN at the usual k-point, but gave no such state there. A DX centre isn't ruled out.", "F₂ and O₂ are taken as no richer than at 1000 K and 1 bar, and all else is at 0 K. With the Fermi level less than 2.77 eV above the valence-band top its energy is below zero, so it would form until it had pushed the Fermi level back.", "Only the nearest neighbours are listed, so longer bonds may be left out. HSE06 often makes so wide a gap too narrow, by a few tenths of an eV or, in the widest, by over 2 eV, so levels may lie further from one edge or both than is given, and one just inside the true gap may be missed. The edges' error also passes into the formation energies of charged states, and of those with a shallow or localised carrier."], "on_the_method": {"known_error": "Twenty donors' levels were 0.15 eV from measured ones on average, but the seven deeper than 0.1 eV were 0.4 off and the worst 1.4; formation energies were 0.5 eV off for Schottky and Frenkel pairs, nearly all in halides, and a like calculation of neutral oxygen vacancies was 0.8 eV off."}}, "run_times": {"this_property": ["Our DFT code, r²SCAN single point (20 atoms, 54 k-points): 8 s on 4 vCPUs (AMD EPYC).", "Our DFT code, HSE06 single point with band energies (20 atoms, 54 k-points, bands at 2 k-points): 81 s on 16 vCPUs (AMD EPYC).", "Our DFT code, r²SCAN single point with band energies (20 atoms, 81 k-points, bands at 4 k-points): 9 s on 4 vCPUs (AMD EPYC).", "Our DFT code, r²SCAN DFPT Γ-point phonons, permittivity and Born charges with their ground state (20 atoms, 81 k-points, further k-points of its own for the field's response): 68 s on 16 vCPUs (AMD EPYC).", "pydefect, finite-size charge corrections, 12 runs: 2 s each on 4 vCPUs (Intel Xeon), summing to 24 s.", "Its runs, timed or not, include those on the perfect crystal, and any on an element, but not those behind its hull of competing phases."]}}